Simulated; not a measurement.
{"formula": "Hf2Fe5SiB2", "space_group": "P4/mbm", "property": "Bader charges", "method": {"name": "r²SCAN, with Bader's analysis of the density", "program": "our DFT code", "known_error": "In our tests on over 100 crystals, our DFT code's and VASP's mean charges of an element differed by 0.01 e in the median, and by about 0.3 e at most, in perchlorates, where our DFT code's match a calculation with all the electrons."}, "notes": ["Sites are numbered by element in the order of the structure's list, and are given only where an element's atoms differ by 0.05 e or more.", "A range is over the atoms of one site, which the magnetic order or its distortion makes unlike.", "A Bader charge is not an oxidation state: in a salt it's usually smaller, and in an alloy it also counts how the atoms share the space.", "Our own script averages the atoms' charges, and gives any maximum of the density on a bond between two like atoms of a non-metal or metalloid to those atoms.", "Electrons between the atoms, as in an electride, count as an atom's unless the density has a maximum there.", "The values leave out spin–orbit coupling.", "The remaining notes are on the crystal's structure and ground state.", "r²SCAN puts the magnetic metals Cr, Fe and Co too low in energy beside many of their compounds, so one that has been made can seem unstable, most of all where that element is among its competing phases.", "r²SCAN can give a metal moments that are too large, or that the real one lacks, and can choose the wrong order."], "caution": "The crystal's structure or ground state is in some doubt; see the notes after the results.", "structure": {"cell": {"a": 8.622, "c": 3.028}, "sites": [["Hf", "4g", 0.1771, 0.6771, 0], ["Fe", "2c", 0, 0.5, 0.5], ["Fe", "8j", 0.0653, 0.2165, 0.5], ["Si", "2a", 0, 0, 0], ["B", "4g", 0.38, 0.88, 0]], "relaxed_in": "r²SCAN", "starting_structure": "a calculated one from the Alexandria database"}, "values": {"mean_charges_e": {"Hf": 1.59, "Fe": -0.24, "Si": -0.25, "B": -0.86}, "charges_of_unlike_sites_e": {"Fe1": -0.2, "Fe2": {"from": -0.3, "to": -0.21}}, "mean_basin_volumes_Å3": {"Hf": 11.8, "Fe": 11.5, "Si": 13.9, "B": 8.8}}, "ground_state": {"method": "r²SCAN", "program": "our DFT code", "energy_above_hull_meV_per_atom": 181, "magnetic_order": "ferrimagnetic", "kind_of_order_is_decided_in_this_method": false}, "notes_on_the_results": {"notes": ["The remaining notes are on the crystal's structure and ground state.", "The magnetic order is undecided, since the lowest states are too close to rank with confidence.", "In its magnetic order, a distortion strains the crystal by up to 0.9% and shifts atoms by up to 0.04 Å, which is averaged out in the structure that is given."]}, "run_times": {"this_property": ["Our DFT code, r²SCAN single point with Bader charges (20 atoms, 384 k-points, spin-polarised): 2.0 min on 16 vCPUs (AMD EPYC)."]}}